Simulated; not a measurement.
{"formula": "MgZrO3", "space_group": "Pnma", "property": "electric field gradients and quadrupole couplings", "method": {"name": "r²SCAN", "program": "dft", "known_error": "In our tests on 74 crystals, 83 quadrupole couplings of various elements lay typically 10% from the measured ones, and within 25% four times in five, though small ones can be far off."}, "notes": ["The gradients are for atoms at rest. Vzz is the tensor's principal value of largest size. A coupling is the size of eQVzz/h, for the isotope's tabulated quadrupole moment Q (Stone, IAEA, INDC(NDS)-0833, 2021). A site's number counts its element's sites in the structure's order.", "The remaining notes are on the crystal's structure and ground state.", "The gap in r²SCAN is typically 20 to 30% too narrow, by our tests."], "caution": "The crystal's structure or ground state is in some doubt; see the notes after the results.", "values": {"sites": {"Mg": {"Vzz_1e21_V_per_m2": -1.67, "asymmetry": 0.21, "Vzz_axis": "at 44° to its shortest bond (to O)", "isotope": "25Mg", "quadrupole_coupling_size_MHz": 8.02, "highest_NQR_line_MHz": 2.38}, "Zr": {"Vzz_1e21_V_per_m2": 7.93, "asymmetry": 0.24, "isotope": "91Zr", "quadrupole_coupling_size_MHz": 33.8, "highest_NQR_line_MHz": 10.0}, "O1": {"Vzz_1e21_V_per_m2": 1.65, "asymmetry": 0.79, "isotope": "17O", "quadrupole_coupling_size_MHz": 1.02, "highest_NQR_line_MHz": 0.28}, "O2": {"Vzz_1e21_V_per_m2": -0.71, "asymmetry": 0.6, "isotope": "17O", "quadrupole_coupling_size_MHz": 0.438, "highest_NQR_line_MHz": 0.124}}}, "structure": {"cell": {"a": 5.48, "b": 7.848, "c": 5.328}, "sites": [["Mg", "4c", 0.0369, 0.25, 0.4952], ["Zr", "4a", 0, 0, 0], ["O", "4c", 0.4136, 0.25, 0.3671], ["O", "8d", 0.1727, 0.5715, 0.3324]], "relaxed_in": "r²SCAN", "starting_structure": "a calculated one from the Open Quantum Materials Database"}, "ground_state": {"method": "r²SCAN", "program": "dft", "energy_above_hull_meV_per_atom": 131, "magnetic_order": "none"}, "notes_on_the_results": {"notes": ["The remaining notes are on the crystal's structure and ground state.", "Another structure of this formula, one from Alexandria in space group R3c, lies 84 meV per atom below the crystal."]}, "run_times": {"this_property": ["r²SCAN single point with electric field gradients (20 atoms, 180 k-points): 17 s on 4 vCPUs (AMD EPYC)."]}}